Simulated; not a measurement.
{"formula": "C5H8Cl8N6O4P6", "space_group": "P-1", "property": "orbital make-up of the electronic states", "method": {"name": "r²SCAN+rVV10, with Löwdin's projections of the states", "program": "our DFT code", "known_error": "In our tests on 61 crystals, our DFT code and VASP agreed within 0.05 eV on a centre and 1 point on a share nine times in ten, but another choice of orbitals often changes a share by 10 to 60% of itself, and typically moves a centre by 0.1 eV, or by 0.3 for an early metal's d and 0.7 for a metal's p."}, "notes": ["Our DFT code projects the states on free atoms' orbitals, made orthogonal by Löwdin's method, and our own script averages over energy, so counts and shares are approximate.", "A shell's centre is the mean energy of the middle 80% of its filled states, over all its element's atoms, and its marks are the means around their 10% and 90% points. Its count includes its share of the bonds, so a formally empty shell has one too.", "What a shell has below the lowest energy that is counted, as in the 2s bands of N, O and F, is left out, so its count can be short.", "Energies are from the valence-band top, and states are counted down to −12 eV. A shell may have gaps between its marks, so its centre is a mean and needn't be a level. Weight in a distant band can pull a mark far out, and the centre too.", "The shares of the highest filled and the lowest empty state are means over any states that are degenerate with them. Those within 0.3 eV can differ, since a flatter band nearby can outweigh that state.", "The remaining notes are on the crystal's structure and ground state.", "In a crystal of molecules, the gap in r²SCAN+rVV10 was typically 35 to 45% narrower than by G₀W₀ in our tests."], "caution": "Some of these results are doubtful; see the notes after them.", "structure": {"cell": {"a": 6.101, "b": 7.809, "c": 23.92, "alpha": 96.1, "beta": 94.68, "gamma": 99.32}, "sites": [["C", "2i", 0.0206, 0.3401, 0.3262], ["C", "2i", 0.0445, 0.2975, 0.2237], ["C", "2i", 0.1726, 0.385, 0.2799], ["C", "2i", 0.243, 0.5807, 0.2771], ["C", "2i", 0.3848, 0.3066, 0.2913], ["H", "2i", 0.0185, 0.8408, 0.7742], ["H", "2i", 0.0232, 0.2064, 0.3351], ["H", "2i", 0.0936, 0.637, 0.7879], ["H", "2i", 0.1496, 0.6462, 0.6877], ["H", "2i", 0.3321, 0.6462, 0.3171], ["H", "2i", 0.3401, 0.1692, 0.2976], ["H", "2i", 0.3545, 0.6002, 0.2442], ["H", "2i", 0.4886, 0.3788, 0.3283], ["P", "2i", 0.0417, 0.4026, 0.6006], ["P", "2i", 0.0466, 0.2276, 0.6909], ["P", "2i", 0.2159, 0.9187, 0.4082], ["P", "2i", 0.3295, 0.9084, 0.1249], ["P", "2i", 0.4096, 0.2332, 0.1846], ["P", "2i", 0.4529, 0.8077, 0.9207], ["O", "2i", 0.0562, 0.6662, 0.2608], ["O", "2i", 0.0979, 0.4519, 0.3787], ["O", "2i", 0.1872, 0.3128, 0.1787], ["O", "2i", 0.4747, 0.6818, 0.755], ["N", "2i", 0.1268, 0.751, 0.4371], ["N", "2i", 0.1414, 0.9217, 0.3433], ["N", "2i", 0.1852, 0.3532, 0.6532], ["N", "2i", 0.3553, 0.0254, 0.1841], ["N", "2i", 0.4411, 0.9914, 0.0742], ["N", "2i", 0.4377, 0.6942, 0.861], ["Cl", "2i", 0.0024, 0.8176, 0.101], ["Cl", "2i", 0.144, 0.1321, 0.4527], ["Cl", "2i", 0.1485, 0.78, 0.9467], ["Cl", "2i", 0.2561, 0.5191, 0.5517], ["Cl", "2i", 0.2616, 0.1191, 0.7366], ["Cl", "2i", 0.3793, 0.3033, 0.0211], ["Cl", "2i", 0.4425, 0.6853, 0.1339], ["Cl", "2i", 0.4484, 0.0336, 0.5809]], "relaxed_in": "r²SCAN+rVV10", "starting_structure": "a measured one from the Crystallography Open Database"}, "values": {"filled_shells": {"C 2p": {"electrons_per_atom": 2.7, "centre_eV": -4.99, "lower_mark_eV": -8.4, "upper_mark_eV": -1.5}, "H 1s": {"electrons_per_atom": 0.7, "centre_eV": -4.8, "lower_mark_eV": -9.4, "upper_mark_eV": -1.6}, "P 3p": {"electrons_per_atom": 1.4, "centre_eV": -5.83, "lower_mark_eV": -8.6, "upper_mark_eV": -2.6}, "O 2p": {"electrons_per_atom": 4.6, "centre_eV": -3.99, "lower_mark_eV": -8.2, "upper_mark_eV": -1.0}, "N 2p": {"electrons_per_atom": 4.3, "centre_eV": -2.63, "lower_mark_eV": -8.1, "upper_mark_eV": -0.3}, "Cl 3p": {"electrons_per_atom": 5.2, "centre_eV": -2.64, "lower_mark_eV": -5.7, "upper_mark_eV": -1.0}}, "shares_within_0.3_eV_of_the_valence_band_top_percent": {"N 2p": 61, "Cl 3p": 24, "O 2p": 8, "P 3p": 2, "C 2p": 2, "H 1s": 1, "the rest": 3}, "shares_within_0.3_eV_of_the_conduction_band_bottom_percent": {"Cl 3p": 36, "P 3p": 19, "N 2p": 1, "O 2p": 1, "C 2p": 1, "the rest": 42}, "shares_of_the_highest_filled_state_percent": {"N 2p": 64, "Cl 3p": 21, "O 2p": 9, "P 3p": 2, "C 2p": 1, "H 1s": 1, "the rest": 3}, "shares_of_the_lowest_empty_state_percent": {"Cl 3p": 36, "P 3p": 20, "O 2p": 1, "N 2p": 1, "the rest": 41}}, "ground_state": {"method": "r²SCAN+rVV10", "program": "our DFT code", "energy_above_hull_meV_per_atom": 194, "magnetic_order": "none"}, "notes_on_the_results": {"notes": ["The rest of the states lies in shells that aren't named, such as most elements' outer s, or in no orbital, as between the atoms. At the conduction-band bottom it is so large that the named shells are a poor description."]}, "run_times": {"this_property": ["Our DFT code, r²SCAN+rVV10 single point with density of states (74 atoms, 60 k-points, 240-point k-mesh for the density of states): 14 min on 16 vCPUs (Intel Xeon)."]}}